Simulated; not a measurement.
{"formula": "Cs4Mg3H10", "space_group": "Cmce", "property": "Seebeck coefficient against doping and temperature", "of": {"carriers": "holes"}, "method": {"name": "Boltzmann equation at a constant relaxation time, on HSE06's bands with spin–orbit coupling, as our own script fitted them to its levels and r²SCAN's", "program": "The DFT code and BoltzTraP2 26.3.1", "known_error": "In our only tests with gaps over 1 eV in r²SCAN, on three oxides and TiCoSb, whose gaps reach 2.2 eV, it fell short of all 14 measured coefficients, typically by a third. Our checks add no k-points between the lines that a note describes, so a value can occasionally be off by several times what they show, above all where many bands cross near an edge, as in a supercell."}, "notes": ["Each mass is that of one parabolic band with as many holes and the same conductivity or Seebeck coefficient.", "The values without an axis are for grains of all orientations side by side.", "While one sign of carrier conducts, the coefficient depends on how the relaxation time changes with energy, and not on its length. The second set of values has scattering in proportion to the density of states, which in doped crystals missed measurements by more, nearly always falling short, and sometimes had the wrong sign.", "The highest power factor is sought among the dopings of 10¹⁷ to 10²¹ per cm³ that give the coefficient the carriers' own sign, and leave the Fermi level within 0.5 eV of the gap.", "Doping only moves the Fermi level in the static crystal's bands, which is crude at 10²¹ per cm³. Phonon drag and polarons are left out, and whether the crystal can be so doped or so heated isn't calculated.", "The remaining notes are on the crystal's structure and ground state.", "The measured crystal that matches it was made under high pressure, and may be only metastable at normal pressure.", "The gap in r²SCAN is typically 20 to 30% too narrow, by our tests."], "values": {"net_doping_per_cm3": [1e+18, 1e+19, 1e+20, 1e+21], "seebeck_coefficient_microvolt_per_K": {"300 K": [658, 460, 266, 100], "600 K": [737, 538, 341, 149], "900 K": [772, 574, 376, 179]}, "seebeck_coefficient_with_scattering_by_density_of_states_microvolt_per_K": {"300 K": [600, 402, 208, 60], "600 K": [690, 492, 296, 118], "900 K": [744, 545, 348, 162]}, "seebeck_coefficient_by_axis_microvolt_per_K": {"a": {"300 K": [688, 490, 293, 101], "600 K": [740, 542, 343, 142], "900 K": [767, 568, 369, 169]}, "b": {"300 K": [623, 425, 231, 71], "600 K": [705, 507, 310, 125], "900 K": [750, 551, 354, 162]}, "c": {"300 K": [683, 485, 291, 117], "600 K": [758, 559, 361, 165], "900 K": [788, 590, 391, 192]}}, "conductivity_over_relaxation_time_1e18_per_ohm_m_s": {"300 K": [0.014, 0.14, 1.4, 12], "600 K": [0.012, 0.12, 1.1, 10], "900 K": [0.0096, 0.095, 0.95, 8.6]}, "conductivity_over_relaxation_time_by_axis_1e18_per_ohm_m_s": {"a": {"300 K": [0.0078, 0.079, 0.81, 8.7], "600 K": [0.0074, 0.074, 0.73, 6.7], "900 K": [0.006, 0.06, 0.6, 5.4]}, "b": {"300 K": [0.018, 0.18, 1.7, 11], "600 K": [0.011, 0.11, 1.1, 8.4], "900 K": [0.0083, 0.083, 0.81, 6.8]}, "c": {"300 K": [0.016, 0.16, 1.6, 18], "600 K": [0.016, 0.16, 1.6, 15], "900 K": [0.014, 0.14, 1.4, 14]}}, "fermi_level_below_the_valence_band_top_eV": {"300 K": [-0.13, -0.07, -0.01, 0.08], "600 K": [-0.33, -0.21, -0.09, 0.06], "900 K": [-0.54, -0.36, -0.18, 0.02]}, "conductivity_mass_in_electron_masses": {"300 K": [2.0, 2.0, 2.0, 2.3], "600 K": [2.4, 2.4, 2.5, 2.8], "900 K": [3.0, 3.0, 3.0, 3.3]}, "seebeck_mass_in_electron_masses": {"300 K": [3.6, 3.6, 3.6, 3.6], "600 K": [3.3, 3.3, 3.3, 3.0], "900 K": [2.9, 2.9, 2.9, 2.7]}, "highest_power_factor_over_relaxation_time_1e10_W_per_m_K2_s": {"300 K": 14, "600 K": 23, "900 K": 28}, "doping_at_that_power_factor_per_cm3": {"300 K": 5e+20, "600 K": 7e+20, "900 K": 9e+20}, "seebeck_coefficient_at_that_power_factor_microvolt_per_K": {"300 K": 146, "600 K": 180, "900 K": 186}, "gap_of_these_bands_eV": 4.27}, "structure": {"cell": {"a": 6.236, "b": 14.729, "c": 13.708}, "sites": [["Cs", "8f", 0, 0.0464, 0.3609], ["Cs", "8f", 0, 0.2459, 0.1056], ["Mg", "4a", 0, 0, 0], ["Mg", "8f", 0, 0.1168, 0.8441], ["H", "8e", 0.25, 0.3918, 0.25], ["H", "8f", 0, 0.0235, 0.1416], ["H", "8f", 0, 0.2553, 0.3535], ["H", "16g", 0.2056, 0.0945, 0.9603]], "relaxed_in": "r²SCAN", "starting_structure": "a measured one, of the deuterated compound, from the Crystallography Open Database"}, "ground_state": {"method": "r²SCAN", "program": "dft", "energy_above_hull_meV_per_atom": 0, "magnetic_order": "none"}, "notes_on_the_results": {"notes": ["The bands are r²SCAN's, corrected by a fit to HSE06's own levels at 36 k-points. Near the edges the fit misses a point that is left out of it by about 6 meV, on average.", "The bands have a gap of 4.27 eV, against a gap of 3.76 eV in r²SCAN with spin–orbit coupling.", "The sums count the calculated bands' states within 1.2 eV of the band edges, with BoltzTraP2's limit on the Fermi function's argument (fd._FD_XMAX) set to 60. For the second set, our script finds the mean squared velocity at each energy in bins of 0.005 meV, on up to eight randomly shifted k-meshes.", "BoltzTraP2 interpolated the bands from 720 k-points that symmetry leaves distinct, and misses further points near the edges by about 2 meV. The crystal's lattice planes lie up to 13.7 Å apart, so each k-point near a band edge was put on a line of 16 across the zone, at right angles to those planes. As a check, the sums were repeated with lines of half as many, and with a Fourier series that is smoother from one line to the next, each time with other random shifts. That changes the given tables of Seebeck coefficients and conductivities by 5% or less, with a coefficient's size taken as at least 86 μV/K and at most 500."]}, "run_times": {"this_property": ["r²SCAN+SOC single point with band energies, 7 runs (34 atoms, 16 k-points): from 17 s (bands at 6 k-points) to 56 s (bands at 59 k-points) on 16 vCPUs, summing to 4.2 min.", "Gaussian-process model of a hybrid's correction to the bands, 3 runs: 2 s each on 4 vCPUs (Intel Xeon), summing to 6 s.", "HSE06+SOC single point with band energies, 4 runs (34 atoms, 12 k-points, light settings): from 56 s (bands at 6 k-points) to 90 s (bands at 9 k-points) on 32 vCPUs (AMD EPYC), summing to 4.5 min.", "r²SCAN+SOC single point with band energies, 6 runs (34 atoms, 16 k-points, bands at 93 k-points): 1.7 to 4.0 min each on 16 vCPUs (Intel Xeon), summing to 20 min.", "BoltzTraP2, band interpolation and Boltzmann transport, 3 runs (34 atoms, 18 bands): from 15 s (384 irreducible k-points) to 18 s (720 irreducible k-points) on 4 vCPUs (AMD EPYC), summing to 48 s.", "Together these used 8.9 vCPU-hours."]}}